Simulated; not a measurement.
{"material": "amorphous Fe₇₃B₂₂W₅", "nominal_atomic_percent": {"B": 22.0, "Fe": 73.0, "W": 5.0}, "how_its_cells_were_made": "The learned potential PET-OMat-S 1.0 cooled 4 melts of about 100 atoms (starting temperature 2400 to 2700 K) at 67 to 74 K/ps, with its pressure corrected to DFT's, to 45% of their starting temperature, and then to 300 K in a few ps. VASP, in r²SCAN at one k-point, with collinear spin from a ferromagnetic start, then relaxed each glass's atoms and volume at 0 K. So fast a quench leaves more disorder than a real glass has, and the composition may really crystallise or unmix.", "cell": "Number 1 of 4. One cell's values scatter about the glass's.", "atoms_in_the_cell": {"B": 22, "Fe": 73, "W": 5}, "structure": {"method": "A learned potential's quench, relaxed in r²SCAN by VASP.", "cubic_cell_side_angstrom": 10.205, "positions_angstrom": {"B": [[8.02, 3.48, 6.95], [0.51, 9.37, 5.43], [10.16, 5.94, 2.13], [2.46, 2.13, 0.23], [9.33, 8.36, 0.49], [6.83, 6.73, 4.65], [4.53, 3.22, 8.46], [0.43, 5.76, 3.8], [3.86, 3.17, 10.16], [3.07, 1.44, 3.37], [0.46, 5.93, 5.67], [3.81, 2.32, 7.21], [2.42, 5.21, 8.27], [4.5, 2.59, 3.26], [2.87, 0.17, 0.55], [1.67, 8.36, 9.22], [7.75, 3.01, 4.06], [6.24, 7.5, 1.43], [6.29, 9.32, 2.36], [9.87, 1.04, 1.41], [3.37, 6.59, 4.32], [4.95, 6.3, 7.54]], "Fe": [[1.59, 1.4, 1.9], [4.95, 8.38, 7.19], [9.56, 4.06, 5.0], [8.36, 3.81, 9.01], [9.65, 7.8, 6.45], [8.58, 6.56, 9.06], [4.18, 4.39, 6.72], [2.1, 4.88, 4.59], [4.51, 6.49, 0.9], [6.5, 4.88, 7.94], [4.58, 4.22, 1.57], [5.98, 0.09, 8.87], [6.82, 5.18, 0.48], [3.53, 2.53, 5.16], [2.74, 8.03, 0.78], [6.02, 2.54, 7.2], [8.64, 9.31, 4.9], [8.38, 4.61, 2.82], [5.06, 6.44, 5.45], [4.4, 5.05, 9.27], [6.71, 0.42, 6.23], [4.81, 9.28, 0.91], [9.29, 2.15, 3.07], [6.42, 3.06, 2.51], [6.15, 8.77, 4.98], [0.15, 7.94, 2.57], [8.83, 6.53, 4.53], [3.23, 7.02, 8.81], [0.61, 6.87, 0.25], [3.71, 8.54, 5.04], [10.03, 2.68, 7.47], [1.96, 1.46, 6.92], [8.31, 2.5, 0.96], [1.4, 4.27, 6.67], [4.18, 1.63, 1.44], [5.89, 2.42, 4.85], [9.46, 4.74, 0.65], [1.37, 0.6, 9.08], [3.96, 1.31, 9.1], [4.92, 0.38, 3.63], [8.62, 9.72, 2.02], [4.5, 4.61, 4.04], [0.96, 6.7, 7.84], [6.98, 4.57, 5.25], [8.44, 1.94, 5.62], [1.36, 7.6, 4.68], [5.97, 7.23, 9.18], [7.48, 7.99, 3.17], [2.28, 4.72, 0.38], [2.7, 3.38, 2.73], [2.28, 0.17, 4.85], [9.96, 8.69, 8.76], [2.35, 3.16, 8.62], [8.97, 0.31, 9.83], [9.77, 0.25, 6.95], [7.35, 0.76, 3.62], [2.88, 6.48, 6.43], [8.35, 6.81, 1.42], [4.65, 7.74, 2.98], [6.3, 5.83, 2.88], [7.92, 1.55, 8.22], [7.32, 8.77, 0.24], [0.82, 9.53, 0.84], [0.36, 2.58, 10.2], [7.11, 6.85, 6.7], [0.26, 0.02, 3.48], [0.53, 3.97, 2.57], [4.29, 0.42, 6.46], [9.05, 5.33, 7.0], [3.62, 9.31, 8.96], [6.51, 0.79, 1.14], [0.4, 4.71, 8.88], [2.77, 9.5, 2.67]], "W": [[1.09, 2.33, 4.63], [1.99, 8.98, 7.06], [7.7, 8.96, 7.72], [6.09, 2.82, 9.92], [2.29, 6.23, 2.46]]}}, "density": {"method": "The volume that VASP's r²SCAN gave after the learned potential's quench.", "known_error": "Against 31 measured amorphous metals it was 3% high on average, and its root-mean-square error in a change was 9%.", "g_per_cm3": 8.18}}